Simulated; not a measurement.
{"formula": "Be2SeS", "space_group": "P-4m2", "property": "Seebeck coefficient against doping and temperature", "of": {"carriers": "holes"}, "method": {"name": "Boltzmann equation at a constant relaxation time, on HSE06's bands with spin–orbit coupling, as our own script fitted them to its levels and r²SCAN's", "program": "The DFT code and BoltzTraP2 26.3.1", "known_error": "In our only tests with gaps over 1 eV in r²SCAN, on three oxides and TiCoSb, whose gaps reach 2.2 eV, it fell short of all 14 measured coefficients, typically by a third."}, "notes": ["BoltzTraP2 interpolated the bands from 212 k-points that symmetry leaves distinct, and misses further points near the edges by about 1 meV.", "Each mass is that of one parabolic band with as many holes and the same conductivity or Seebeck coefficient.", "The values without an axis are for grains of all orientations side by side.", "While one sign of carrier conducts, the coefficient depends on how the relaxation time changes with energy, and not on its length. The second set of values has scattering in proportion to the density of states, which in doped crystals missed measurements by more, nearly always falling short, and sometimes had the wrong sign.", "Doping only moves the Fermi level in the static crystal's bands, which is crude at 10²¹ per cm³. Phonon drag and polarons are left out, and whether the crystal can be so doped or so heated isn't calculated.", "The remaining notes are on the crystal's structure and ground state.", "The gap in r²SCAN is typically 20 to 30% too narrow, by our tests."], "caution": "The crystal's structure or ground state is in some doubt; see the notes after the results.", "structure": {"cell": {"a": 3.547, "c": 5.013}, "sites": [["Be", "2g", 0, 0.5, 0.2634], ["Se", "1a", 0, 0, 0], ["S", "1c", 0.5, 0.5, 0.5]], "relaxed_in": "r²SCAN", "starting_structure": "a calculated one, made by putting other elements into a structure from the Materials Project or the Crystallography Open Database and relaxing it with the learned potential PET-OMat"}, "values": {"net_doping_per_cm3": [1e+18, 1e+19, 1e+20, 1e+21], "seebeck_coefficient_microvolt_per_K": {"300 K": [448, 265, 133, 48], "600 K": [597, 401, 224, 94], "900 K": [675, 478, 289, 134]}, "seebeck_coefficient_with_scattering_by_density_of_states_microvolt_per_K": {"300 K": [340, 159, 60, 22], "600 K": [476, 284, 128, 45], "900 K": [561, 365, 187, 70]}, "seebeck_coefficient_by_axis_microvolt_per_K": {"a": {"300 K": [446, 262, 133, 48], "600 K": [596, 401, 224, 94], "900 K": [676, 478, 289, 135]}, "c": {"300 K": [456, 271, 133, 47], "600 K": [598, 402, 223, 93], "900 K": [674, 477, 287, 133]}}, "conductivity_over_relaxation_time_1e18_per_ohm_m_s": {"300 K": [0.046, 0.45, 4.1, 37], "600 K": [0.041, 0.41, 4.0, 37], "900 K": [0.039, 0.39, 3.9, 36]}, "conductivity_over_relaxation_time_by_axis_1e18_per_ohm_m_s": {"a": {"300 K": [0.049, 0.47, 4.3, 39], "600 K": [0.043, 0.43, 4.2, 39], "900 K": [0.041, 0.41, 4.1, 38]}, "c": {"300 K": [0.04, 0.39, 3.7, 33], "600 K": [0.037, 0.37, 3.6, 33], "900 K": [0.035, 0.35, 3.4, 32]}}, "fermi_level_below_the_valence_band_top_eV": {"300 K": [-0.06, 0.0, 0.1, 0.3], "600 K": [-0.2, -0.08, 0.06, 0.29], "900 K": [-0.37, -0.19, 0.0, 0.27]}, "conductivity_mass_in_electron_masses": {"300 K": [0.61, 0.63, 0.69, 0.76], "600 K": [0.69, 0.69, 0.71, 0.76], "900 K": [0.72, 0.72, 0.73, 0.77]}, "seebeck_mass_in_electron_masses": {"300 K": [0.7, 0.77, 1.1, 1.6], "600 K": [1.1, 1.1, 1.3, 1.7], "900 K": [1.4, 1.4, 1.4, 1.7]}, "highest_power_factor_over_relaxation_time_1e10_W_per_m_K2_s": {"300 K": 8.7, "600 K": 32, "900 K": 66}, "doping_at_that_power_factor_per_cm3": {"300 K": 5e+20, "600 K": 1e+21, "900 K": 1e+21}, "seebeck_coefficient_at_that_power_factor_microvolt_per_K": {"300 K": 68, "600 K": 94, "900 K": 134}, "with_a_coefficient_of_at_least_100_microvolt_per_K": {"highest_power_factor_over_relaxation_time_1e10_W_per_m_K2_s": {"300 K": 8.3, "600 K": 32}, "doping_at_that_power_factor_per_cm3": {"300 K": 2e+20, "600 K": 8e+20}, "seebeck_coefficient_at_that_power_factor_microvolt_per_K": {"300 K": 100, "600 K": 102}}, "gap_of_these_bands_eV": 3.3}, "ground_state": {"method": "r²SCAN", "program": "dft", "energy_above_hull_meV_per_atom": 16, "magnetic_order": "none"}, "notes_on_the_results": {"notes": ["The bands are r²SCAN's, corrected by a fit to HSE06's own levels at 64 k-points. Near the edges the fit misses a point that is left out of it by about 1 meV, on average.", "The bands have a gap of 3.30 eV, against a gap of 2.87 eV in r²SCAN with spin–orbit coupling.", "Within 0.3 eV of their top, the valence bands have maxima at Γ (one valley) and at Γ (one valley, 0.09 eV lower).", "The highest power factor is sought among the dopings of 10¹⁷ to 10²¹ per cm³ that give the coefficient the carriers' own sign, and leave the Fermi level within 0.5 eV of the gap. At 600 and 900 K it is still rising at one of those limits. At 300 and 600 K its coefficient is under 100 μV/K in size, so the carriers' own conduction of heat would leave a poor thermoelectric.", "The remaining notes are on the crystal's structure and ground state.", "Another structure of this formula, one from Alexandria in space group I-42d, lies 6 meV per atom below the crystal."]}, "run_times": {"this_property": ["r²SCAN+SOC single point with band energies, 4 runs (4 atoms, 150 k-points): from 8 s (bands at 16 k-points) to 14 s (bands at 78 k-points) on 4 vCPUs (AMD EPYC), summing to 48 s.", "Gaussian-process model of a hybrid's correction to the bands, 3 runs: 1 s each on 4 vCPUs (AMD EPYC), summing to 3 s.", "HSE06+SOC single point with band energies, 2 runs (4 atoms, 72 k-points, light settings): 20 s (bands at 20 k-points) and 21 s (bands at 28 k-points) on 16 vCPUs.", "BoltzTraP2, band interpolation and Boltzmann transport (4 atoms, 10 bands, 212 irreducible k-points): 7 s on 4 vCPUs (AMD EPYC).", "BoltzTraP2, band interpolation and search for valleys (4 atoms, 10 bands, 212 irreducible k-points): 5 s on 4 vCPUs (AMD EPYC).", "Together these used 15 vCPU-minutes."]}}